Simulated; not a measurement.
{"formula": "TiGeO4", "space_group": "I-4m2", "property": "second-order optical susceptibility", "method": {"name": "r²SCAN perturbation theory to third order, for the electrons at low frequency with the ions held", "program": "The DFT code, with our own scripts for the figures over directions", "known_error": "In our tests on 17 crystals with gaps over 1.5 eV in r²SCAN, a main entry was typically 15% from the one measured with infrared light and at worst 3 times it, in NaNO₂, and small entries were far rougher."}, "notes": ["The response has local fields but no excitons, and keeps r²SCAN's own gap, which is about 2.9 eV on its k-mesh, though a mesh can miss the band edges.", "d is half of χ⁽²⁾, in Voigt's notation with x, y and z along a, b and c. Symmetry, and Kleinman's at low frequency, gives the entries that aren't listed, and all change sign in the inverted crystal.", "A powder's d is Kurtz and Perry's root mean square over orientations, which ignores phase matching. The largest d is a size, without its sign.", "The remaining notes are on the crystal's structure and ground state.", "The gap in r²SCAN is typically 20 to 30% too narrow, by our tests."], "values": {"powder_d_pm_per_V": 7.88, "largest_d_with_pump_and_harmonic_polarised_alike_pm_per_V": 10.8, "light_polarised_for_that_d": "at θ = 55° from z and φ = 0° from x", "d_pm_per_V": {"d31": -9.32}, "refractive_indices_for_light_polarised": {"across c": 2.196, "along c": 2.22}, "miller_ratio_pm_per_V": 0.137}, "structure": {"cell": {"a": 3.702, "c": 9.611}, "sites": [["Ti", "2a", 0, 0, 0], ["Ge", "2c", 0, 0.5, 0.25], ["O", "4e", 0, 0, 0.2089], ["O", "4f", 0, 0.5, 0.0539]], "relaxed_in": "r²SCAN", "starting_structure": "a calculated one from the Alexandria database"}, "ground_state": {"method": "r²SCAN", "program": "dft", "energy_above_hull_meV_per_atom": 57, "magnetic_order": "none"}, "notes_on_the_results": {"notes": ["Miller's ratio is the powder's d over the cube of the mean linear susceptibility. The run bounds its own numerical error at 0.03 pm/V in an entry of d."]}, "run_times": {"this_property": ["r²SCAN DFPT Raman tensors and χ⁽²⁾ with their ground state (6 atoms, 5×5×5 k-mesh, 6×6×6 k-mesh for the density and further k-points of its own for the field's response): 17 s on 16 vCPUs (AMD EPYC)."]}}